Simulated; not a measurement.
{"material": "amorphous Sc₀.₈Pr₀.₂O₁.₅ on GaN", "family": "amorphous insulators on GaN and silicon carbide", "design": {"channel": "GaN", "host": "Sc", "guest": "Pr", "share": 0.2, "nitrogen": 0}, "what": "one periodic stack of amorphous Sc₀.₈Pr₀.₂O₁.₅ and GaN(0001), with two interfaces", "formula": "Ga120Pr9Sc35H18N120O75", "method": "Quenched from the melt with the learned potential PET-MAD, and partly relaxed in r²SCAN (our DFT code) with the channel's inner planes held. The barriers use this stack's line-up, HSE06 edges for the channel, and dielectric-dependent PBE0 edges for the vibrating glass. The channel is two mirrored halves, whose backs are capped with hydrogen and face each other across a gap.", "check_against_measurements": {"summary": "Barriers for holes were compared with 18 photoemission values from three groups, mostly of simple oxides on GaN. A change of insulator within one group's values was 0.63 eV off, against 1.03 eV for predicting no change, but among the metal oxides alone it was hardly better than predicting no change. Barriers for electrons failed the same check (1.6 eV off, no better than no change), and oxynitrides, the interface's own dipole and the other properties are unchecked.", "properties": {"barrier for holes": {"bar": "missed, with an error in a change of 0.63 eV, where 0.5 was allowed and predicting no change gives 1.03", "least_change_taken_as_resolved": "0.65 eV"}}, "failed": {"barrier for electrons": "an error in a change of 1.63 eV, against a bar of 0.50 and 1.60 for predicting no change"}}, "known_limit": "Against 12 measured cases on GaN and SiC, ten of this method's conduction edges were within about 0.8 eV, as often high as low. MgO's was about 3 eV too low, and that of an oxide of Al and Ti 1.5 eV too high. So a change in the barrier for electrons between insulators was no better than predicting none. Where our DFT code holds a lanthanide's 4f shell in the core, it uses pslibrary's PAW files with an added f projector. That projector was set by agreement with VASP, so a repeat in VASP isn't wholly independent.", "caveats": ["The learned potential treated Pr as La. DFT has Pr with its 4f shell in the core, so the edges leave out any 4f levels.", "By our own rule, a cell is partly crystallised if its cations' strongest Bragg peak is over half a perfect crystal's. Glassy ones have 0.15 to 0.4 of it, and some lie between.", "The hybrid's gaps of these glasses can miss those of real films by about 2 eV either way. Silica's is 9.9 eV against a measured 8.9 (Afanas'ev and Stesmans, 2000), and MgO's barriers on GaN are 2.3 eV for holes and 0.1 for electrons, against a measured 1.2 and 2.8 (Supardan and colleagues, 2019)."], "quench_ps": 13.8, "partly_crystallised": false, "strongest_bragg_peak_of_the_cations": 0.408, "barriers_ev": {"electrons": 1.825, "holes": 0.73}, "r2scan_gap_at_one_k_point_ev": 1.758, "largest_force_left_ev_angstrom": 0.628, "structure_from_learned_potential": {"lattice_angstrom": [[9.567, 5.524, 0.0], [-9.567, 5.524, 0.0], [0.0, 0.0, 47.031]], "sites_fractional": [["Ga", 0.0038, 0.4996, 0.5987], ["Ga", 0.1689, 0.8332, 0.598], ["Ga", 0.0024, 0.0025, 0.5966], ["Ga", 0.1695, 0.3338, 0.5969], ["Ga", 0.3335, 0.6662, 0.5977], ["Ga", 0.3325, 0.1615, 0.5956], ["Ga", 0.5042, 0.5053, 0.5927], ["Ga", 0.669, 0.835, 0.5962], ["Ga", 0.5011, 0.9988, 0.5973], ["Ga", 0.6696, 0.3335, 0.5951], ["Ga", 0.8363, 0.669, 0.5962], ["Ga", 0.8386, 0.1689, 0.5972], ["N", 0.1669, 0.6664, 0.5838], ["N", 0.3349, 0.996, 0.583], ["N", 0.1681, 0.1668, 0.5826], ["N", 0.3335, 0.502, 0.5825], ["N", 0.501, 0.8325, 0.5834], ["N", 0.5008, 0.3325, 0.5827], ["N", 0.6735, 0.6724, 0.5817], ["N", 0.8352, 0.0018, 0.5831], ["N", 0.669, 0.1642, 0.5831], ["N", 0.8385, 0.5027, 0.5835], ["N", 0.004, 0.8353, 0.5834], ["N", 0.0023, 0.3349, 0.5834], ["Ga", 0.1664, 0.6665, 0.542], ["Ga", 0.3333, 0.9987, 0.5415], ["Ga", 0.1666, 0.1667, 0.5413], ["Ga", 0.3323, 0.5005, 0.5412], ["Ga", 0.4998, 0.833, 0.5417], ["Ga", 0.4999, 0.3326, 0.541], ["Ga", 0.6685, 0.6683, 0.5406], ["Ga", 0.8336, 0.0005, 0.5415], ["Ga", 0.6669, 0.1656, 0.5415], ["Ga", 0.8349, 0.5008, 0.5417], ["Ga", 0.001, 0.8338, 0.5417], ["Ga", 0.0002, 0.3338, 0.5418], ["N", 0.0, 0.5, 0.5277], ["N", 0.1667, 0.8333, 0.5277], ["N", 0.0, 0.0, 0.5277], ["N", 0.1667, 0.3333, 0.5277], ["N", 0.3333, 0.6667, 0.5277], ["N", 0.3333, 0.1667, 0.5277], ["N", 0.5, 0.5, 0.5277], ["N", 0.6667, 0.8333, 0.5277], ["N", 0.5, 0.0, 0.5277], ["N", 0.6667, 0.3333, 0.5277], ["N", 0.8333, 0.6667, 0.5277], ["N", 0.8333, 0.1667, 0.5277], ["Ga", 0.0, 0.5, 0.4861], ["Ga", 0.1667, 0.8333, 0.4861], ["Ga", 0.0, 0.0, 0.4861], ["Ga", 0.1667, 0.3333, 0.4861], ["Ga", 0.3333, 0.6667, 0.4861], ["Ga", 0.3333, 0.1667, 0.4861], ["Ga", 0.5, 0.5, 0.4861], ["Ga", 0.6667, 0.8333, 0.4861], ["Ga", 0.5, 0.0, 0.4861], ["Ga", 0.6667, 0.3333, 0.4861], ["Ga", 0.8333, 0.6667, 0.4861], ["Ga", 0.8333, 0.1667, 0.4861], ["N", 0.1667, 0.6667, 0.4725], ["N", 0.3333, 1.0, 0.4725], ["N", 0.1667, 0.1667, 0.4725], ["N", 0.3333, 0.5, 0.4725], ["N", 0.5, 0.8333, 0.4725], ["N", 0.5, 0.3333, 0.4725], ["N", 0.6667, 0.6667, 0.4725], ["N", 0.8333, 1.0, 0.4725], ["N", 0.6667, 0.1667, 0.4725], ["N", 0.8333, 0.5, 0.4725], ["N", 0.0, 0.8333, 0.4725], ["N", 1.0, 0.3333, 0.4725], ["Ga", 0.1667, 0.6667, 0.4309], ["Ga", 0.3333, 1.0, 0.4309], ["Ga", 0.1667, 0.1667, 0.4309], ["Ga", 0.3333, 0.5, 0.4309], ["Ga", 0.5, 0.8333, 0.4309], ["Ga", 0.5, 0.3333, 0.4309], ["Ga", 0.6667, 0.6667, 0.4309], ["Ga", 0.8333, 1.0, 0.4309], ["Ga", 0.6667, 0.1667, 0.4309], ["Ga", 0.8333, 0.5, 0.4309], ["Ga", 0.0, 0.8333, 0.4309], ["Ga", 1.0, 0.3333, 0.4309], ["N", 0.0, 0.5, 0.4173], ["N", 0.1667, 0.8333, 0.4173], ["N", 0.0, 0.0, 0.4173], ["N", 0.1667, 0.3333, 0.4173], ["N", 0.3333, 0.6667, 0.4173], ["N", 0.3333, 0.1667, 0.4173], ["N", 0.5, 0.5, 0.4173], ["N", 0.6667, 0.8333, 0.4173], ["N", 0.5, 0.0, 0.4173], ["N", 0.6667, 0.3333, 0.4173], ["N", 0.8333, 0.6667, 0.4173], ["N", 0.8333, 0.1667, 0.4173], ["Ga", 0.0, 0.5, 0.3757], ["Ga", 0.1667, 0.8333, 0.3757], ["Ga", 0.0, 0.0, 0.3757], ["Ga", 0.1667, 0.3333, 0.3757], ["Ga", 0.3333, 0.6667, 0.3757], ["Ga", 0.3333, 0.1667, 0.3757], ["Ga", 0.5, 0.5, 0.3757], ["Ga", 0.6667, 0.8333, 0.3757], ["Ga", 0.5, 0.0, 0.3757], ["Ga", 0.6667, 0.3333, 0.3757], ["Ga", 0.8333, 0.6667, 0.3757], ["Ga", 0.8333, 0.1667, 0.3757], ["N", 0.1667, 0.6667, 0.3621], ["N", 0.3333, 1.0, 0.3621], ["N", 0.1667, 0.1667, 0.3621], ["N", 0.3333, 0.5, 0.3621], ["N", 0.5, 0.8333, 0.3621], ["N", 0.5, 0.3333, 0.3621], ["N", 0.6667, 0.6667, 0.3621], ["N", 0.8333, 1.0, 0.3621], ["N", 0.6667, 0.1667, 0.3621], ["N", 0.8333, 0.5, 0.3621], ["N", 0.0, 0.8333, 0.3621], ["N", 1.0, 0.3333, 0.3621], ["H", 0.3333, 1.0, 0.3404], ["H", 0.1667, 0.1667, 0.3404], ["H", 0.3333, 0.5, 0.3404], ["H", 0.5, 0.8333, 0.3404], ["H", 0.6667, 0.6667, 0.3404], ["H", 0.6667, 0.1667, 0.3404], ["H", 0.8333, 0.5, 0.3404], ["H", 0.0, 0.8333, 0.3404], ["H", 1.0, 0.3333, 0.3404], ["Ga", 0.006, 0.4994, 0.9971], ["Ga", 0.172, 0.8335, 0.9984], ["Ga", 0.0052, 0.0031, 0.9993], ["Ga", 0.1728, 0.3336, 0.9985], ["Ga", 0.3373, 0.6668, 0.008], ["Ga", 0.3386, 0.1681, 0.0007], ["Ga", 0.5039, 0.4974, 0.0008], ["Ga", 0.6731, 0.8379, 0.0015], ["Ga", 0.5057, 0.0009, 0.9998], ["Ga", 0.6723, 0.3326, 0.9994], ["Ga", 0.838, 0.6673, 0.0068], ["Ga", 0.8379, 0.1676, 0.9992], ["N", 0.1687, 0.6662, 0.0131], ["N", 0.3369, 0.9988, 0.0133], ["N", 0.1721, 0.1681, 0.0139], ["N", 0.3373, 0.4996, 0.0142], ["N", 0.5035, 0.8344, 0.0148], ["N", 0.5066, 0.3335, 0.014], ["N", 0.6703, 0.6674, 0.0139], ["N", 0.8397, 0.0026, 0.014], ["N", 0.6721, 0.167, 0.014], ["N", 0.8395, 0.5003, 0.0131], ["N", 0.0052, 0.835, 0.0133], ["N", 0.006, 0.3352, 0.0127], ["Ga", 0.1645, 0.6664, 0.0556], ["Ga", 0.3341, 0.0, 0.0549], ["Ga", 0.1675, 0.1671, 0.0551], ["Ga", 0.3329, 0.4974, 0.0562], ["Ga", 0.5018, 0.8356, 0.0565], ["Ga", 0.5009, 0.3326, 0.0553], ["Ga", 0.6658, 0.6667, 0.0561], ["Ga", 0.8352, 0.0017, 0.0552], ["Ga", 0.6678, 0.1668, 0.0551], ["Ga", 0.8338, 0.4978, 0.0556], ["Ga", 0.0024, 0.8358, 0.0557], ["Ga", 0.0008, 0.3333, 0.0543], ["N", 0.0, 0.5, 0.0688], ["N", 0.1667, 0.8333, 0.0688], ["N", 0.0, 0.0, 0.0688], ["N", 0.1667, 0.3333, 0.0688], ["N", 0.3333, 0.6667, 0.0688], ["N", 0.3333, 0.1667, 0.0688], ["N", 0.5, 0.5, 0.0688], ["N", 0.6667, 0.8333, 0.0688], ["N", 0.5, 0.0, 0.0688], ["N", 0.6667, 0.3333, 0.0688], ["N", 0.8333, 0.6667, 0.0688], ["N", 0.8333, 0.1667, 0.0688], ["Ga", 0.0, 0.5, 0.1104], ["Ga", 0.1667, 0.8333, 0.1104], ["Ga", 0.0, 0.0, 0.1104], ["Ga", 0.1667, 0.3333, 0.1104], ["Ga", 0.3333, 0.6667, 0.1104], ["Ga", 0.3333, 0.1667, 0.1104], ["Ga", 0.5, 0.5, 0.1104], ["Ga", 0.6667, 0.8333, 0.1104], ["Ga", 0.5, 0.0, 0.1104], ["Ga", 0.6667, 0.3333, 0.1104], ["Ga", 0.8333, 0.6667, 0.1104], ["Ga", 0.8333, 0.1667, 0.1104], ["N", 0.1667, 0.6667, 0.1241], ["N", 0.3333, 1.0, 0.1241], ["N", 0.1667, 0.1667, 0.1241], ["N", 0.3333, 0.5, 0.1241], ["N", 0.5, 0.8333, 0.1241], ["N", 0.5, 0.3333, 0.1241], ["N", 0.6667, 0.6667, 0.1241], ["N", 0.8333, 1.0, 0.1241], ["N", 0.6667, 0.1667, 0.1241], ["N", 0.8333, 0.5, 0.1241], ["N", 0.0, 0.8333, 0.1241], ["N", 1.0, 0.3333, 0.1241], ["Ga", 0.1667, 0.6667, 0.1657], ["Ga", 0.3333, 1.0, 0.1657], ["Ga", 0.1667, 0.1667, 0.1657], ["Ga", 0.3333, 0.5, 0.1657], ["Ga", 0.5, 0.8333, 0.1657], ["Ga", 0.5, 0.3333, 0.1657], ["Ga", 0.6667, 0.6667, 0.1657], ["Ga", 0.8333, 1.0, 0.1657], ["Ga", 0.6667, 0.1667, 0.1657], ["Ga", 0.8333, 0.5, 0.1657], ["Ga", 0.0, 0.8333, 0.1657], ["Ga", 1.0, 0.3333, 0.1657], ["N", 0.0, 0.5, 0.1793], ["N", 0.1667, 0.8333, 0.1793], ["N", 0.0, 0.0, 0.1793], ["N", 0.1667, 0.3333, 0.1793], ["N", 0.3333, 0.6667, 0.1793], ["N", 0.3333, 0.1667, 0.1793], ["N", 0.5, 0.5, 0.1793], ["N", 0.6667, 0.8333, 0.1793], ["N", 0.5, 0.0, 0.1793], ["N", 0.6667, 0.3333, 0.1793], ["N", 0.8333, 0.6667, 0.1793], ["N", 0.8333, 0.1667, 0.1793], ["Ga", 0.0, 0.5, 0.2209], ["Ga", 0.1667, 0.8333, 0.2209], ["Ga", 0.0, 0.0, 0.2209], ["Ga", 0.1667, 0.3333, 0.2209], ["Ga", 0.3333, 0.6667, 0.2209], ["Ga", 0.3333, 0.1667, 0.2209], ["Ga", 0.5, 0.5, 0.2209], ["Ga", 0.6667, 0.8333, 0.2209], ["Ga", 0.5, 0.0, 0.2209], ["Ga", 0.6667, 0.3333, 0.2209], ["Ga", 0.8333, 0.6667, 0.2209], ["Ga", 0.8333, 0.1667, 0.2209], ["N", 0.1667, 0.6667, 0.2345], ["N", 0.3333, 1.0, 0.2345], ["N", 0.1667, 0.1667, 0.2345], ["N", 0.3333, 0.5, 0.2345], ["N", 0.5, 0.8333, 0.2345], ["N", 0.5, 0.3333, 0.2345], ["N", 0.6667, 0.6667, 0.2345], ["N", 0.8333, 1.0, 0.2345], ["N", 0.6667, 0.1667, 0.2345], ["N", 0.8333, 0.5, 0.2345], ["N", 0.0, 0.8333, 0.2345], ["N", 1.0, 0.3333, 0.2345], ["H", 0.3333, 1.0, 0.2562], ["H", 0.1667, 0.1667, 0.2562], ["H", 0.3333, 0.5, 0.2562], ["H", 0.5, 0.8333, 0.2562], ["H", 0.6667, 0.6667, 0.2562], ["H", 0.6667, 0.1667, 0.2562], ["H", 0.8333, 0.5, 0.2562], ["H", 0.0, 0.8333, 0.2562], ["H", 1.0, 0.3333, 0.2562], ["Sc", 0.8578, 0.0696, 0.7773], ["Sc", 0.5836, 0.6729, 0.9377], ["O", 0.2419, 0.3495, 0.6893], ["O", 0.8492, 0.1694, 0.6376], ["O", 0.0175, 0.499, 0.6389], ["O", 0.2155, 0.3633, 0.7428], ["Sc", 0.7505, 0.549, 0.7709], ["O", 0.658, 0.8409, 0.9635], ["O", 0.7841, 0.7327, 0.8678], ["O", 0.5721, 0.1457, 0.8446], ["O", 0.7292, 0.957, 0.7423], ["O", 0.3524, 0.1711, 0.9612], ["Sc", 0.1719, 0.0715, 0.8813], ["Sc", 0.0215, 0.1809, 0.9374], ["Sc", 0.1817, 0.9996, 0.9399], ["O", 0.8574, 0.6738, 0.8048], ["O", 0.0575, 0.887, 0.904], ["O", 0.7593, 0.6879, 0.9262], ["Pr", 0.1698, 0.1951, 0.819], ["Sc", 0.9964, 0.844, 0.6591], ["O", 0.0369, 0.112, 0.8619], ["Sc", 0.1698, 0.6683, 0.6623], ["O", 0.1673, 0.9999, 0.8003], ["Sc", 0.8604, 0.8503, 0.9011], ["O", 0.3378, 0.1694, 0.8554], ["O", 0.4505, 0.526, 0.9075], ["Sc", 0.0461, 0.3282, 0.6649], ["Sc", 0.53, 0.2891, 0.8197], ["Pr", 0.3933, 0.3434, 0.6577], ["O", 0.6285, 0.4999, 0.6852], ["Sc", 0.2949, 0.0857, 0.7658], ["O", 0.7147, 0.1, 0.7953], ["Sc", 0.111, 0.4038, 0.7728], ["O", 0.8215, 0.8237, 0.6828], ["O", 0.6029, 0.1313, 0.732], ["O", 0.8676, 0.9338, 0.8019], ["O", 0.3373, 0.0226, 0.9095], ["O", 0.8491, 0.0245, 0.9104], ["O", 0.586, 0.6073, 0.79], ["Sc", 0.1492, 0.1762, 0.7162], ["O", 0.0932, 0.5521, 0.7537], ["O", 0.8848, 0.7388, 0.748], ["O", 0.6101, 0.462, 0.8435], ["O", 0.0202, 0.7063, 0.6887], ["Pr", 0.3364, 0.0142, 0.6727], ["O", 0.3792, 0.2786, 0.7915], ["O", 0.1289, 0.9988, 0.6909], ["O", 0.4956, 0.498, 0.9625], ["O", 0.1908, 0.3312, 0.9599], ["O", 0.5377, 0.2176, 0.6809], ["Sc", 0.8391, 0.9998, 0.6608], ["Pr", 0.4355, 0.8777, 0.7429], ["O", 0.8462, 0.1676, 0.9598], ["Sc", 0.4346, 0.6716, 0.8828], ["O", 0.156, 0.826, 0.6384], ["O", 0.7737, 0.4217, 0.7384], ["Sc", 0.444, 0.6591, 0.8032], ["Sc", 0.5177, 0.1648, 0.9402], ["Sc", 0.6682, 0.9895, 0.9348], ["O", 0.5839, 0.4913, 0.7424], ["O", 0.2614, 0.6662, 0.8911], ["Sc", 0.5298, 0.0072, 0.8119], ["Sc", 0.9589, 0.4471, 0.7251], ["O", 0.9638, 0.1461, 0.6924], ["Sc", 0.4733, 0.1457, 0.8808], ["O", 0.6836, 0.3239, 0.9606], ["Sc", 0.4945, 0.8217, 0.661], ["O", 0.2845, 0.4687, 0.7969], ["Pr", 0.6715, 0.7296, 0.726], ["Pr", 0.104, 0.6741, 0.9171], ["O", 0.6628, 0.154, 0.9111], ["Sc", 0.4073, 0.4326, 0.7642], ["Sc", 0.8517, 0.3471, 0.9348], ["O", 0.5067, 0.9992, 0.6375], ["O", 0.1644, 0.8311, 0.9598], ["Sc", 0.3042, 0.5325, 0.7096], ["O", 0.4298, 0.6459, 0.7427], ["O", 0.3243, 0.1409, 0.6343], ["O", 0.1218, 0.507, 0.6922], ["O", 0.9821, 0.3026, 0.9094], ["O", 0.8792, 0.4903, 0.9052], ["O", 0.0247, 0.0161, 0.9606], ["Sc", 0.7016, 0.6645, 0.8288], ["O", 0.5197, 0.5301, 0.631], ["O", 0.0097, 0.2396, 0.7991], ["Sc", 0.7003, 0.2364, 0.7674], ["O", 0.524, 0.0075, 0.9612], ["O", 0.3285, 0.6867, 0.6368], ["O", 0.837, 0.3033, 0.688], ["O", 0.6664, 0.9992, 0.6816], ["O", 0.8329, 0.6739, 0.6365], ["O", 0.9816, 0.9873, 0.6357], ["Sc", 0.7796, 0.1221, 0.715], ["Sc", 0.0607, 0.8521, 0.723], ["O", 0.5014, 0.666, 0.6852], ["O", 0.1887, 0.1779, 0.9159], ["O", 0.4326, 0.8253, 0.7916], ["O", 0.3639, 0.2255, 0.7304], ["O", 0.6655, 0.8363, 0.6365], ["O", 0.2448, 0.9095, 0.7414], ["O", 0.8983, 0.2615, 0.7483], ["O", 0.1767, 0.3331, 0.6355], ["O", 0.5163, 0.6967, 0.8424], ["O", 0.3431, 0.8103, 0.6884], ["Pr", 0.8706, 0.1727, 0.8741], ["O", 0.0767, 0.0286, 0.7484], ["Sc", 0.6564, 0.6654, 0.6583], ["Sc", 0.9764, 0.8594, 0.7859], ["Sc", 0.5712, 0.3257, 0.7178], ["O", 0.5707, 0.8135, 0.91], ["O", 0.4772, 0.1023, 0.7842], ["Sc", 0.3622, 0.3504, 0.9334], ["Sc", 0.6738, 0.1675, 0.6569], ["Pr", 0.6898, 0.5078, 0.8908], ["O", 0.5049, 0.2993, 0.9102], ["Pr", 0.8204, 0.4919, 0.6669], ["O", 0.6878, 0.3276, 0.6335], ["O", 0.6917, 0.3735, 0.7935], ["O", 0.005, 0.5034, 0.9585]]}, "structure_after_r2scan": {"lattice_angstrom": [[9.567, 5.524, 0.0], [-9.567, 5.524, 0.0], [0.0, 0.0, 47.031]], "sites_fractional": [["Ga", 0.0004, 0.4958, 0.5994], ["Ga", 0.1672, 0.83, 0.598], ["Ga", 1.0, 0.9984, 0.5966], ["Ga", 0.1677, 0.331, 0.5971], ["Ga", 0.3309, 0.6631, 0.5975], ["Ga", 0.3308, 0.1581, 0.5959], ["Ga", 0.5018, 0.5009, 0.5928], ["Ga", 0.6664, 0.831, 0.5961], ["Ga", 0.4987, 0.9958, 0.5974], ["Ga", 0.6689, 0.3315, 0.5961], ["Ga", 0.8336, 0.6638, 0.597], ["Ga", 0.8368, 0.1649, 0.597], ["N", 0.164, 0.6627, 0.5839], ["N", 0.3328, 0.993, 0.5829], ["N", 0.1663, 0.1637, 0.5828], ["N", 0.3319, 0.4991, 0.5825], ["N", 0.4989, 0.8297, 0.5834], ["N", 0.4996, 0.3289, 0.5828], ["N", 0.6716, 0.6685, 0.5819], ["N", 0.833, 0.9978, 0.5829], ["N", 0.6673, 0.162, 0.5835], ["N", 0.8367, 0.4994, 0.5836], ["N", 0.0014, 0.8311, 0.5837], ["N", 0.0006, 0.3322, 0.5836], ["Ga", 0.1658, 0.6659, 0.5423], ["Ga", 0.3331, 0.9984, 0.5415], ["Ga", 0.1664, 0.1665, 0.5416], ["Ga", 0.3321, 0.5001, 0.5413], ["Ga", 0.4995, 0.8328, 0.5418], ["Ga", 0.5, 0.332, 0.5413], ["Ga", 0.6685, 0.668, 0.5409], ["Ga", 0.8334, 0.0, 0.5415], ["Ga", 0.6667, 0.1655, 0.5419], ["Ga", 0.8347, 0.5004, 0.542], ["Ga", 0.0005, 0.833, 0.542], ["Ga", 0.0001, 0.3338, 0.542], ["N", 0.0, 0.5, 0.5277], ["N", 0.1667, 0.8333, 0.5277], ["N", 0.0, 0.0, 0.5277], ["N", 0.1667, 0.3333, 0.5277], ["N", 0.3333, 0.6667, 0.5277], ["N", 0.3333, 0.1667, 0.5277], ["N", 0.5, 0.5, 0.5277], ["N", 0.6667, 0.8333, 0.5277], ["N", 0.5, 0.0, 0.5277], ["N", 0.6667, 0.3333, 0.5277], ["N", 0.8333, 0.6667, 0.5277], ["N", 0.8333, 0.1667, 0.5277], ["Ga", 0.0, 0.5, 0.4861], ["Ga", 0.1667, 0.8333, 0.4861], ["Ga", 0.0, 0.0, 0.4861], ["Ga", 0.1667, 0.3333, 0.4861], ["Ga", 0.3333, 0.6667, 0.4861], ["Ga", 0.3333, 0.1667, 0.4861], ["Ga", 0.5, 0.5, 0.4861], ["Ga", 0.6667, 0.8333, 0.4861], ["Ga", 0.5, 0.0, 0.4861], ["Ga", 0.6667, 0.3333, 0.4861], ["Ga", 0.8333, 0.6667, 0.4861], ["Ga", 0.8333, 0.1667, 0.4861], ["N", 0.1667, 0.6667, 0.4725], ["N", 0.3333, 1.0, 0.4725], ["N", 0.1667, 0.1667, 0.4725], ["N", 0.3333, 0.5, 0.4725], ["N", 0.5, 0.8333, 0.4725], ["N", 0.5, 0.3333, 0.4725], ["N", 0.6667, 0.6667, 0.4725], ["N", 0.8333, 1.0, 0.4725], ["N", 0.6667, 0.1667, 0.4725], ["N", 0.8333, 0.5, 0.4725], ["N", 0.0, 0.8333, 0.4725], ["N", 1.0, 0.3333, 0.4725], ["Ga", 0.1667, 0.6667, 0.4309], ["Ga", 0.3333, 1.0, 0.4309], ["Ga", 0.1667, 0.1667, 0.4309], ["Ga", 0.3333, 0.5, 0.4309], ["Ga", 0.5, 0.8333, 0.4309], ["Ga", 0.5, 0.3333, 0.4309], ["Ga", 0.6667, 0.6667, 0.4309], ["Ga", 0.8333, 1.0, 0.4309], ["Ga", 0.6667, 0.1667, 0.4309], ["Ga", 0.8333, 0.5, 0.4309], ["Ga", 0.0, 0.8333, 0.4309], ["Ga", 1.0, 0.3333, 0.4309], ["N", 0.0, 0.5, 0.4173], ["N", 0.1667, 0.8333, 0.4173], ["N", 0.0, 0.0, 0.4173], ["N", 0.1667, 0.3333, 0.4173], ["N", 0.3333, 0.6667, 0.4173], ["N", 0.3333, 0.1667, 0.4173], ["N", 0.5, 0.5, 0.4173], ["N", 0.6667, 0.8333, 0.4173], ["N", 0.5, 0.0, 0.4173], ["N", 0.6667, 0.3333, 0.4173], ["N", 0.8333, 0.6667, 0.4173], ["N", 0.8333, 0.1667, 0.4173], ["Ga", 0.0, 0.5, 0.3757], ["Ga", 0.1667, 0.8333, 0.3757], ["Ga", 0.0, 0.0, 0.3757], ["Ga", 0.1667, 0.3333, 0.3757], ["Ga", 0.3333, 0.6667, 0.3757], ["Ga", 0.3333, 0.1667, 0.3757], ["Ga", 0.5, 0.5, 0.3757], ["Ga", 0.6667, 0.8333, 0.3757], ["Ga", 0.5, 0.0, 0.3757], ["Ga", 0.6667, 0.3333, 0.3757], ["Ga", 0.8333, 0.6667, 0.3757], ["Ga", 0.8333, 0.1667, 0.3757], ["N", 0.1667, 0.6667, 0.3621], ["N", 0.3333, 1.0, 0.3621], ["N", 0.1667, 0.1667, 0.3621], ["N", 0.3333, 0.5, 0.3621], ["N", 0.5, 0.8333, 0.3621], ["N", 0.5, 0.3333, 0.3621], ["N", 0.6667, 0.6667, 0.3621], ["N", 0.8333, 1.0, 0.3621], ["N", 0.6667, 0.1667, 0.3621], ["N", 0.8333, 0.5, 0.3621], ["N", 0.0, 0.8333, 0.3621], ["N", 1.0, 0.3333, 0.3621], ["H", 0.3333, 1.0, 0.3404], ["H", 0.1667, 0.1667, 0.3404], ["H", 0.3333, 0.5, 0.3404], ["H", 0.5, 0.8333, 0.3404], ["H", 0.6667, 0.6667, 0.3404], ["H", 0.6667, 0.1667, 0.3404], ["H", 0.8333, 0.5, 0.3404], ["H", 0.0, 0.8333, 0.3404], ["H", 1.0, 0.3333, 0.3404], ["Ga", 1.0, 0.4996, 0.9962], ["Ga", 0.1676, 0.8357, 0.9982], ["Ga", 0.0005, 0.0055, 0.9988], ["Ga", 0.1678, 0.3344, 0.9971], ["Ga", 0.3342, 0.6678, 0.0069], ["Ga", 0.334, 0.1698, 0.0003], ["Ga", 0.5005, 0.4995, 0.9992], ["Ga", 0.6697, 0.8386, 0.0009], ["Ga", 0.5013, 0.0026, 0.9996], ["Ga", 0.6673, 0.3326, 0.9991], ["Ga", 0.8349, 0.6683, 0.0065], ["Ga", 0.8335, 0.1686, 0.9983], ["N", 0.1651, 0.6672, 0.0125], ["N", 0.3329, 0.0006, 0.0133], ["N", 0.1682, 0.1702, 0.0136], ["N", 0.3338, 0.5001, 0.0135], ["N", 0.5002, 0.8356, 0.0145], ["N", 0.5025, 0.3357, 0.0136], ["N", 0.6667, 0.668, 0.0136], ["N", 0.8356, 0.0041, 0.0138], ["N", 0.6686, 0.1678, 0.0139], ["N", 0.8351, 0.5007, 0.0132], ["N", 0.0014, 0.8371, 0.0134], ["N", 0.0021, 0.3364, 0.0121], ["Ga", 0.164, 0.6664, 0.0551], ["Ga", 0.3337, 0.0005, 0.0546], ["Ga", 0.167, 0.1676, 0.0547], ["Ga", 0.3325, 0.4974, 0.0555], ["Ga", 0.5013, 0.8356, 0.056], ["Ga", 0.5005, 0.3331, 0.0548], ["Ga", 0.6652, 0.6666, 0.0557], ["Ga", 0.8347, 0.002, 0.0549], ["Ga", 0.6676, 0.1668, 0.0548], ["Ga", 0.8334, 0.4978, 0.0552], ["Ga", 0.0019, 0.8362, 0.0554], ["Ga", 0.0004, 0.3333, 0.0538], ["N", 0.0, 0.5, 0.0688], ["N", 0.1667, 0.8333, 0.0688], ["N", 0.0, 0.0, 0.0688], ["N", 0.1667, 0.3333, 0.0688], ["N", 0.3333, 0.6667, 0.0688], ["N", 0.3333, 0.1667, 0.0688], ["N", 0.5, 0.5, 0.0688], ["N", 0.6667, 0.8333, 0.0688], ["N", 0.5, 0.0, 0.0688], ["N", 0.6667, 0.3333, 0.0688], ["N", 0.8333, 0.6667, 0.0688], ["N", 0.8333, 0.1667, 0.0688], ["Ga", 0.0, 0.5, 0.1104], ["Ga", 0.1667, 0.8333, 0.1104], ["Ga", 0.0, 0.0, 0.1104], ["Ga", 0.1667, 0.3333, 0.1104], ["Ga", 0.3333, 0.6667, 0.1104], ["Ga", 0.3333, 0.1667, 0.1104], ["Ga", 0.5, 0.5, 0.1104], ["Ga", 0.6667, 0.8333, 0.1104], ["Ga", 0.5, 0.0, 0.1104], ["Ga", 0.6667, 0.3333, 0.1104], ["Ga", 0.8333, 0.6667, 0.1104], ["Ga", 0.8333, 0.1667, 0.1104], ["N", 0.1667, 0.6667, 0.1241], ["N", 0.3333, 1.0, 0.1241], ["N", 0.1667, 0.1667, 0.1241], ["N", 0.3333, 0.5, 0.1241], ["N", 0.5, 0.8333, 0.1241], ["N", 0.5, 0.3333, 0.1241], ["N", 0.6667, 0.6667, 0.1241], ["N", 0.8333, 1.0, 0.1241], ["N", 0.6667, 0.1667, 0.1241], ["N", 0.8333, 0.5, 0.1241], ["N", 0.0, 0.8333, 0.1241], ["N", 1.0, 0.3333, 0.1241], ["Ga", 0.1667, 0.6667, 0.1657], ["Ga", 0.3333, 1.0, 0.1657], ["Ga", 0.1667, 0.1667, 0.1657], ["Ga", 0.3333, 0.5, 0.1657], ["Ga", 0.5, 0.8333, 0.1657], ["Ga", 0.5, 0.3333, 0.1657], ["Ga", 0.6667, 0.6667, 0.1657], ["Ga", 0.8333, 1.0, 0.1657], ["Ga", 0.6667, 0.1667, 0.1657], ["Ga", 0.8333, 0.5, 0.1657], ["Ga", 0.0, 0.8333, 0.1657], ["Ga", 1.0, 0.3333, 0.1657], ["N", 0.0, 0.5, 0.1793], ["N", 0.1667, 0.8333, 0.1793], ["N", 0.0, 0.0, 0.1793], ["N", 0.1667, 0.3333, 0.1793], ["N", 0.3333, 0.6667, 0.1793], ["N", 0.3333, 0.1667, 0.1793], ["N", 0.5, 0.5, 0.1793], ["N", 0.6667, 0.8333, 0.1793], ["N", 0.5, 0.0, 0.1793], ["N", 0.6667, 0.3333, 0.1793], ["N", 0.8333, 0.6667, 0.1793], ["N", 0.8333, 0.1667, 0.1793], ["Ga", 0.0, 0.5, 0.2209], ["Ga", 0.1667, 0.8333, 0.2209], ["Ga", 0.0, 0.0, 0.2209], ["Ga", 0.1667, 0.3333, 0.2209], ["Ga", 0.3333, 0.6667, 0.2209], ["Ga", 0.3333, 0.1667, 0.2209], ["Ga", 0.5, 0.5, 0.2209], ["Ga", 0.6667, 0.8333, 0.2209], ["Ga", 0.5, 0.0, 0.2209], ["Ga", 0.6667, 0.3333, 0.2209], ["Ga", 0.8333, 0.6667, 0.2209], ["Ga", 0.8333, 0.1667, 0.2209], ["N", 0.1667, 0.6667, 0.2345], ["N", 0.3333, 1.0, 0.2345], ["N", 0.1667, 0.1667, 0.2345], ["N", 0.3333, 0.5, 0.2345], ["N", 0.5, 0.8333, 0.2345], ["N", 0.5, 0.3333, 0.2345], ["N", 0.6667, 0.6667, 0.2345], ["N", 0.8333, 1.0, 0.2345], ["N", 0.6667, 0.1667, 0.2345], ["N", 0.8333, 0.5, 0.2345], ["N", 0.0, 0.8333, 0.2345], ["N", 1.0, 0.3333, 0.2345], ["H", 0.3333, 1.0, 0.2562], ["H", 0.1667, 0.1667, 0.2562], ["H", 0.3333, 0.5, 0.2562], ["H", 0.5, 0.8333, 0.2562], ["H", 0.6667, 0.6667, 0.2562], ["H", 0.6667, 0.1667, 0.2562], ["H", 0.8333, 0.5, 0.2562], ["H", 0.0, 0.8333, 0.2562], ["H", 1.0, 0.3333, 0.2562], ["Sc", 0.8317, 0.0211, 0.7776], ["Sc", 0.5816, 0.6822, 0.9351], ["O", 0.237, 0.3316, 0.6898], ["O", 0.8473, 0.1603, 0.6371], ["O", 0.0112, 0.4912, 0.6396], ["O", 0.1828, 0.3519, 0.7428], ["Sc", 0.8146, 0.5244, 0.7649], ["O", 0.6567, 0.8426, 0.9631], ["O", 0.7676, 0.7336, 0.8597], ["O", 0.5791, 0.1274, 0.8469], ["O", 0.7052, 0.9234, 0.7409], ["O", 0.3409, 0.1734, 0.9609], ["Sc", 0.1762, 0.0697, 0.8816], ["Sc", 0.0095, 0.1843, 0.9352], ["Sc", 0.1681, 0.0042, 0.9398], ["O", 0.8721, 0.6475, 0.8001], ["O", 0.0497, 0.8866, 0.9035], ["O", 0.7527, 0.7086, 0.9182], ["Pr", 0.1736, 0.1928, 0.8205], ["Sc", 0.9948, 0.8356, 0.6588], ["O", 0.0153, 0.075, 0.863], ["Sc", 0.1634, 0.6597, 0.6625], ["O", 0.1564, 0.9966, 0.7997], ["Sc", 0.8629, 0.8661, 0.8909], ["O", 0.3395, 0.1664, 0.8544], ["O", 0.4405, 0.532, 0.9054], ["Sc", 0.0353, 0.3143, 0.6644], ["Sc", 0.5336, 0.2722, 0.8173], ["Pr", 0.3922, 0.3356, 0.6583], ["O", 0.6149, 0.4948, 0.6877], ["Sc", 0.2952, 0.0758, 0.7669], ["O", 0.6854, 0.041, 0.7979], ["Sc", 0.0737, 0.3665, 0.7756], ["O", 0.8166, 0.8125, 0.6825], ["O", 0.5858, 0.1022, 0.7331], ["O", 0.8236, 0.8602, 0.7965], ["O", 0.3296, 0.0338, 0.9088], ["O", 0.8245, 0.0148, 0.9088], ["O", 0.5376, 0.5976, 0.7976], ["Sc", 0.1407, 0.1639, 0.7175], ["O", 0.0068, 0.5001, 0.7609], ["O", 0.8926, 0.7217, 0.7451], ["O", 0.6214, 0.4496, 0.8393], ["O", 0.021, 0.7001, 0.6869], ["Pr", 0.3377, 0.0079, 0.6727], ["O", 0.3793, 0.2723, 0.792], ["O", 0.1298, 0.9901, 0.6902], ["O", 0.4929, 0.5063, 0.9608], ["O", 0.1799, 0.3358, 0.9585], ["O", 0.5381, 0.2176, 0.6817], ["Sc", 0.8339, 0.9881, 0.6609], ["Pr", 0.4314, 0.8513, 0.7422], ["O", 0.8368, 0.1686, 0.9591], ["Sc", 0.3997, 0.6817, 0.8856], ["O", 0.1574, 0.8228, 0.6382], ["O", 0.7828, 0.4257, 0.7244], ["Sc", 0.394, 0.6408, 0.8103], ["Sc", 0.5022, 0.1658, 0.9399], ["Sc", 0.6553, 0.9887, 0.9356], ["O", 0.5983, 0.482, 0.7495], ["O", 0.2215, 0.6566, 0.8937], ["Sc", 0.5047, 0.958, 0.8175], ["Sc", 0.95, 0.4033, 0.724], ["O", 0.9557, 0.131, 0.6929], ["Sc", 0.4781, 0.1504, 0.8807], ["O", 0.6694, 0.3205, 0.9606], ["Sc", 0.4886, 0.8115, 0.661], ["O", 0.2457, 0.441, 0.8007], ["Pr", 0.67, 0.6997, 0.726], ["Pr", 0.0655, 0.6744, 0.9186], ["O", 0.6485, 0.1532, 0.9103], ["Sc", 0.4167, 0.4456, 0.7688], ["Sc", 0.8327, 0.3462, 0.9331], ["O", 0.5029, 0.9938, 0.6373], ["O", 0.1506, 0.8361, 0.9599], ["Sc", 0.2971, 0.5106, 0.7093], ["O", 0.426, 0.6167, 0.7421], ["O", 0.3251, 0.1365, 0.6344], ["O", 0.1163, 0.4944, 0.6934], ["O", 0.9594, 0.2981, 0.908], ["O", 0.8476, 0.4877, 0.905], ["O", 0.0159, 0.0235, 0.9603], ["Sc", 0.7169, 0.6547, 0.8203], ["O", 0.5171, 0.5198, 0.631], ["O", 0.9881, 0.1878, 0.7978], ["Sc", 0.67, 0.1766, 0.7711], ["O", 0.511, 0.009, 0.9611], ["O", 0.3234, 0.6795, 0.6365], ["O", 0.8362, 0.2837, 0.6864], ["O", 0.6586, 0.9887, 0.6803], ["O", 0.8288, 0.6619, 0.6372], ["O", 0.9765, 0.9786, 0.6354], ["Sc", 0.7624, 0.0933, 0.7152], ["Sc", 0.0673, 0.843, 0.7219], ["O", 0.4954, 0.6567, 0.6848], ["O", 0.1796, 0.182, 0.915], ["O", 0.3988, 0.7974, 0.7899], ["O", 0.3548, 0.2149, 0.7314], ["O", 0.6606, 0.8267, 0.6362], ["O", 0.2451, 0.8975, 0.7426], ["O", 0.8686, 0.22, 0.7496], ["O", 0.174, 0.3288, 0.6357], ["O", 0.4624, 0.752, 0.8455], ["O", 0.3384, 0.8023, 0.6886], ["Pr", 0.8312, 0.1577, 0.8737], ["O", 0.0674, 0.0066, 0.7474], ["Sc", 0.6519, 0.6572, 0.6582], ["Sc", 0.9789, 0.8408, 0.7829], ["Sc", 0.5629, 0.3217, 0.7193], ["O", 0.5361, 0.8153, 0.9131], ["O", 0.4669, 0.0802, 0.79], ["Sc", 0.3553, 0.3581, 0.9317], ["Sc", 0.6733, 0.1634, 0.6566], ["Pr", 0.6676, 0.516, 0.887], ["O", 0.4985, 0.3065, 0.9097], ["Pr", 0.8139, 0.4831, 0.6714], ["O", 0.6913, 0.3276, 0.6344], ["O", 0.6941, 0.3463, 0.7885], ["O", 0.9857, 0.5034, 0.9579]]}, "definitions": "The barrier for holes is the channel's valence edge less the insulator's, and that for electrons is the insulator's conduction edge less the channel's. By our own rule, the glass's valence edge passes over one filled level for every 20 anions, which in oxides usually puts it 0.2 to 0.7 eV under the highest, and with nitrogen can put it further. Its conduction edge passes over up to as many empty levels that are spread over fewer than ten atoms.", "run_times": ["r²SCAN and HSE06 on the channel's crystal in our DFT code (4 atoms): 11 s on 16 vCPUs (Intel Xeon).", "melt, quench and vibrations of the glass with PET-MAD, 6 runs (100 atoms): 1,123 to 3,003 s each on 4 vCPUs (AMD EPYC, Intel Xeon).", "r²SCAN relaxation of the glass in our DFT code, 6 runs (100 atoms): 107 to 487 s each on 16 vCPUs (AMD EPYC, Intel Xeon).", "levels of the glass in our DFT code, once with HSE06 and twice with dielectric-dependent PBE0, 6 runs (100 atoms): 271 to 614 s each on 16 vCPUs (AMD EPYC, Intel Xeon).", "melt and quench of the insulator on the channel with PET-MAD, 10 runs (287 atoms): 831 to 2,066 s each on 16 vCPUs (AMD EPYC).", "r²SCAN relaxation of the stack in our DFT code, 10 runs (377 atoms): 395 to 1,135 s each on 16 vCPUs (AMD EPYC, Intel Xeon)."]}